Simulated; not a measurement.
{"material": "amorphous Sm₀.₉Si₀.₁O₁.₅₅ on 4H-SiC", "family": "amorphous insulators on GaN and silicon carbide", "design": {"channel": "4H-SiC", "host": "Sm", "guest": "Si", "share": 0.1, "nitrogen": 0}, "what": "one cell of amorphous Sm₀.₉Si₀.₁O₁.₅₅", "formula": "Sm34O59Si4", "method": "Quenched from the melt with the learned potential PET-MAD, which also gave the vibrations, and relaxed with its cell in r²SCAN (our DFT code). The gap with vibrations is from one snapshot, so its difference from the gap at rest is noisy. A gap is at Γ. It passes over one filled level for every 20 anions, and up to as many empty ones that are spread over fewer than ten atoms. The optical permittivity is from r²SCAN in VASP.", "check_against_measurements": {"summary": "Barriers for holes were compared with 18 photoemission values from three groups, mostly of simple oxides on GaN. A change of insulator within one group's values was 0.63 eV off, against 1.03 eV for predicting no change, but among the metal oxides alone it was hardly better than predicting no change. Barriers for electrons failed the same check (1.6 eV off, no better than no change), and oxynitrides, the interface's own dipole and the other properties are unchecked.", "properties": {"barrier for holes": {"bar": "missed, with an error in a change of 0.63 eV, where 0.5 was allowed and predicting no change gives 1.03", "least_change_taken_as_resolved": "0.65 eV"}}, "failed": {"barrier for electrons": "an error in a change of 1.63 eV, against a bar of 0.50 and 1.60 for predicting no change"}}, "caveats": ["The learned potential treated Sm as Y. DFT has Sm with its 4f shell in the core, so the edges leave out any 4f levels.", "The hybrid's gaps of these glasses can miss those of real films by about 2 eV either way. Silica's is 9.9 eV against a measured 8.9 (Afanas'ev and Stesmans, 2000), and MgO's barriers on GaN are 2.3 eV for holes and 0.1 for electrons, against a measured 1.2 and 2.8 (Supardan and colleagues, 2019)."], "caution": "Some of these results are doubtful; see the notes after them.", "quench_ps": 13.8, "partly_crystallised": false, "density_g_cm3": 6.561, "optical_permittivity_zz": 3.832, "gap_ev": {"r2scan": 3.962, "hse06": 4.915, "dielectric_dependent_pbe0": 5.744, "dielectric_dependent_pbe0_with_vibrations": 5.59}, "cations": {"Si": {"anions_around": 4.0, "median_bond_angstrom": 1.633}, "Sm": {"anions_around": 6.265, "median_bond_angstrom": 2.368}}, "largest_force_left_ev_angstrom": 0.029, "structure_from_learned_potential": {"lattice_angstrom": [[11.377, 0.0, 0.0], [0.0, 11.377, 0.0], [0.0, 0.0, 11.377]], "sites_fractional": [["Sm", 0.5176, 0.0256, 0.7504], ["O", 0.548, 0.1879, 0.6527], ["Sm", 0.0605, 0.6362, 0.6604], ["O", 0.9222, 0.7402, 0.5793], ["O", 0.885, 0.0414, 0.3991], ["O", 0.1756, 0.7217, 0.5106], ["Sm", 0.6055, 0.4828, 0.4865], ["Sm", 0.2678, 0.8827, 0.6059], ["Sm", 0.0236, 0.1676, 0.0148], ["Sm", 0.7791, 0.4439, 0.1893], ["Sm", 0.2027, 0.1054, 0.7763], ["Sm", 0.7575, 0.0011, 0.9618], ["Sm", 0.2796, 0.343, 0.4817], ["O", 0.476, 0.3321, 0.4335], ["O", 0.8901, 0.5604, 0.0773], ["O", 0.6863, 0.4293, 0.9907], ["Sm", 0.4015, 0.3052, 0.7426], ["O", 0.9122, 0.5376, 0.3243], ["Si", 0.2832, 0.1302, 0.2667], ["O", 0.3582, 0.5741, 0.8665], ["O", 0.9956, 0.7748, 0.3457], ["O", 0.1576, 0.5429, 0.1226], ["O", 0.0145, 0.169, 0.8242], ["O", 0.5494, 0.4386, 0.7012], ["Sm", 0.7667, 0.1451, 0.2407], ["O", 0.167, 0.9272, 0.4233], ["Sm", 0.4918, 0.1373, 0.4798], ["Sm", 0.9199, 0.0648, 0.6895], ["O", 0.1006, 0.0105, 0.6401], ["Sm", 0.9244, 0.369, 0.4488], ["O", 0.8826, 0.93, 0.8245], ["O", 0.0179, 0.471, 0.5809], ["O", 0.2394, 0.2917, 0.852], ["O", 0.689, 0.658, 0.8594], ["O", 0.3326, 0.9629, 0.7786], ["Sm", 0.4123, 0.5796, 0.6662], ["O", 0.3154, 0.259, 0.2108], ["O", 0.7485, 0.3658, 0.5304], ["O", 0.1446, 0.0986, 0.2395], ["Sm", 0.0309, 0.3479, 0.7273], ["Sm", 0.2059, 0.4706, 0.9476], ["O", 0.7663, 0.9707, 0.5962], ["O", 0.7269, 0.8556, 0.4], ["O", 0.1727, 0.0547, 0.9813], ["Si", 0.7637, 0.9842, 0.4521], ["O", 0.6617, 0.0757, 0.4024], ["O", 0.1412, 0.3086, 0.0564], ["Si", 0.1283, 0.7933, 0.3944], ["O", 0.6418, 0.5032, 0.3066], ["O", 0.1697, 0.7714, 0.7706], ["Sm", 0.519, 0.5366, 0.979], ["O", 0.4512, 0.6195, 0.4731], ["O", 0.6825, 0.6708, 0.5551], ["O", 0.1088, 0.294, 0.4002], ["O", 0.6156, 0.0596, 0.0861], ["O", 0.3313, 0.851, 0.0479], ["O", 0.4542, 0.5587, 0.1529], ["Sm", 0.8373, 0.6922, 0.4233], ["O", 0.449, 0.1593, 0.881], ["O", 0.8834, 0.2955, 0.2613], ["O", 0.4782, 0.806, 0.2979], ["O", 0.9194, 0.6881, 0.8045], ["Sm", 0.5016, 0.8962, 0.1328], ["O", 0.9629, 0.216, 0.5788], ["Sm", 0.0745, 0.1009, 0.4424], ["Sm", 0.1897, 0.9197, 0.1418], ["Sm", 0.4783, 0.3863, 0.2371], ["O", 0.2874, 0.4433, 0.6425], ["Sm", 0.3412, 0.7824, 0.8685], ["Sm", 0.6054, 0.2414, 0.9962], ["O", 0.4108, 0.764, 0.6805], ["Sm", 0.1468, 0.3826, 0.2302], ["O", 0.7019, 0.8289, 0.0382], ["Sm", 0.7815, 0.7777, 0.7001], ["O", 0.0645, 0.5058, 0.8346], ["Sm", 0.024, 0.8217, 0.8835], ["O", 0.4428, 0.3547, 0.0204], ["O", 0.2006, 0.7554, 0.2737], ["Sm", 0.3149, 0.2015, 0.017], ["O", 0.2921, 0.4633, 0.3281], ["O", 0.5091, 0.7417, 0.9715], ["O", 0.3598, 0.0395, 0.1875], ["O", 0.0484, 0.8123, 0.0673], ["O", 0.4619, 0.9603, 0.5573], ["O", 0.3059, 0.1366, 0.4053], ["Sm", 0.5434, 0.7958, 0.4782], ["O", 0.7047, 0.1505, 0.8443], ["O", 0.2996, 0.1949, 0.6295], ["O", 0.8695, 0.0887, 0.0869], ["Sm", 0.0187, 0.6566, 0.179], ["Sm", 0.8455, 0.5319, 0.8984], ["Si", 0.6384, 0.7737, 0.9246], ["O", 0.8544, 0.378, 0.7873], ["Sm", 0.7015, 0.306, 0.703], ["O", 0.6414, 0.2835, 0.1861], ["O", 0.6337, 0.8799, 0.8249], ["Sm", 0.3606, 0.6436, 0.2938]]}, "structure_after_r2scan": {"lattice_angstrom": [[11.029, -0.148, 0.106], [-0.148, 11.88, 0.065], [0.106, 0.065, 11.919]], "sites_fractional": [["Sm", 0.5296, 0.0286, 0.74], ["O", 0.5432, 0.1995, 0.6428], ["Sm", 0.0646, 0.6319, 0.6589], ["O", 0.9084, 0.7107, 0.5768], ["O", 0.8949, 0.0242, 0.4675], ["O", 0.1684, 0.7211, 0.4983], ["Sm", 0.5845, 0.4833, 0.472], ["Sm", 0.2571, 0.8785, 0.6038], ["Sm", 0.9921, 0.2154, 0.971], ["Sm", 0.7914, 0.4446, 0.1921], ["Sm", 0.2084, 0.1012, 0.7803], ["Sm", 0.7577, 0.9963, 0.9554], ["Sm", 0.2647, 0.3849, 0.4935], ["O", 0.4876, 0.3245, 0.4109], ["O", 0.9343, 0.5324, 0.0665], ["O", 0.6995, 0.4453, 0.0148], ["Sm", 0.4088, 0.3131, 0.7486], ["O", 0.9716, 0.5159, 0.3088], ["Si", 0.2707, 0.1287, 0.2637], ["O", 0.3681, 0.581, 0.8678], ["O", 0.9896, 0.7703, 0.3437], ["O", 0.1975, 0.5576, 0.1267], ["O", 0.0147, 0.1511, 0.7995], ["O", 0.5896, 0.3879, 0.8129], ["Sm", 0.7512, 0.1428, 0.2251], ["O", 0.1632, 0.9217, 0.4262], ["Sm", 0.4941, 0.139, 0.472], ["Sm", 0.9114, 0.0547, 0.6711], ["O", 0.1113, 0.0168, 0.6336], ["Sm", 0.921, 0.377, 0.4546], ["O", 0.874, 0.9198, 0.7997], ["O", 0.0822, 0.4579, 0.5736], ["O", 0.2241, 0.3038, 0.8551], ["O", 0.6462, 0.6563, 0.8433], ["O", 0.3351, 0.9562, 0.7717], ["Sm", 0.4929, 0.5996, 0.703], ["O", 0.2897, 0.2537, 0.2078], ["O", 0.7504, 0.4208, 0.563], ["O", 0.1291, 0.0884, 0.255], ["Sm", 0.0581, 0.334, 0.7214], ["Sm", 0.2003, 0.48, 0.9515], ["O", 0.7167, 0.9667, 0.6063], ["O", 0.7272, 0.8517, 0.421], ["O", 0.1474, 0.077, 0.9795], ["Si", 0.7549, 0.9771, 0.4707], ["O", 0.6721, 0.0669, 0.4001], ["O", 0.127, 0.3252, 0.0572], ["Si", 0.1274, 0.7953, 0.3882], ["O", 0.7162, 0.5368, 0.3369], ["O", 0.1597, 0.7701, 0.7728], ["Sm", 0.5251, 0.5368, 0.9917], ["O", 0.4496, 0.6233, 0.4398], ["O", 0.6474, 0.6676, 0.5756], ["O", 0.1026, 0.2914, 0.4063], ["O", 0.6245, 0.0346, 0.0944], ["O", 0.3097, 0.8662, 0.0306], ["O", 0.4947, 0.5423, 0.1741], ["Sm", 0.8248, 0.6833, 0.4165], ["O", 0.4325, 0.1592, 0.8709], ["O", 0.8693, 0.2935, 0.2799], ["O", 0.4717, 0.8124, 0.2933], ["O", 0.9044, 0.6724, 0.7955], ["Sm", 0.4775, 0.9036, 0.1346], ["O", 0.9127, 0.241, 0.6043], ["Sm", 0.0937, 0.1006, 0.4515], ["Sm", 0.1579, 0.9417, 0.1236], ["Sm", 0.4576, 0.367, 0.2267], ["O", 0.4159, 0.4514, 0.6163], ["Sm", 0.3442, 0.7888, 0.8645], ["Sm", 0.6153, 0.2664, 0.9696], ["O", 0.4089, 0.7557, 0.6662], ["Sm", 0.1214, 0.3887, 0.2352], ["O", 0.7629, 0.7995, 0.9823], ["Sm", 0.7684, 0.7701, 0.6946], ["O", 0.0644, 0.5021, 0.8188], ["Sm", 0.9962, 0.807, 0.8859], ["O", 0.4364, 0.3573, 0.0223], ["O", 0.1999, 0.7682, 0.2687], ["Sm", 0.2984, 0.2076, 0.0173], ["O", 0.2896, 0.4572, 0.3202], ["O", 0.5225, 0.7429, 0.0105], ["O", 0.3456, 0.0504, 0.1761], ["O", 0.0272, 0.812, 0.0663], ["O", 0.4437, 0.9687, 0.5536], ["O", 0.307, 0.1307, 0.3937], ["Sm", 0.5222, 0.7966, 0.4756], ["O", 0.6978, 0.1298, 0.8323], ["O", 0.2434, 0.2434, 0.6357], ["O", 0.8623, 0.1129, 0.0681], ["Sm", 0.0391, 0.6579, 0.1788], ["Sm", 0.8546, 0.5151, 0.9], ["Si", 0.6363, 0.7678, 0.9253], ["O", 0.8737, 0.3361, 0.8432], ["Sm", 0.7294, 0.2935, 0.701], ["O", 0.6382, 0.2808, 0.1687], ["O", 0.5984, 0.8749, 0.845], ["Sm", 0.3595, 0.6399, 0.2748]]}, "notes_on_the_results": {"known_limit": "Against 12 measured cases on GaN and SiC, ten of this method's conduction edges were within about 0.8 eV, as often high as low. MgO's was about 3 eV too low, and that of an oxide of Al and Ti 1.5 eV too high. So a change in the barrier for electrons between insulators was no better than predicting none. Where our DFT code holds a lanthanide's 4f shell in the core, it uses pslibrary's PAW files with an added f projector. That projector was set by agreement with VASP, so a repeat in VASP isn't wholly independent. "}, "run_times": ["r²SCAN and HSE06 on the channel's crystal in our DFT code (8 atoms): 8 s on 16 vCPUs (Intel Xeon).", "melt, quench and vibrations of the glass with PET-MAD, 6 runs (97 atoms): 747 to 2,359 s each on 4 vCPUs (AMD EPYC, Intel Xeon).", "r²SCAN relaxation of the glass in our DFT code, 6 runs (97 atoms): 131 to 551 s each on 16 vCPUs (AMD EPYC, Intel Xeon).", "levels of the glass in our DFT code, once with HSE06 and twice with dielectric-dependent PBE0, 6 runs (97 atoms): 190 to 382 s each on 16 vCPUs (AMD EPYC).", "melt and quench of the insulator on the channel with PET-MAD, 10 runs (272 atoms): 1,001 to 2,821 s each on 16 vCPUs (AMD EPYC).", "r²SCAN relaxation of the stack in our DFT code, 10 runs (368 atoms): 219 to 696 s each on 16 vCPUs (AMD EPYC, Intel Xeon)."]}